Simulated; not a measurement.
{"formula": "Hf3N4", "space_group": "C2/m", "property": "point defect", "of": {"defect": "N vacancy", "site": ["N", "4i", 0.1547, 0, 0.3401]}, "method": {"name": "r²SCAN supercell at one k-point, searched from several starting structures in PBEsol, corrected for its size, and set against HSE06's band edges", "program": "VASP 6.6.1, with our DFT code for the band edges and the permittivity, and pydefect 0.10.1 for the correction", "known_error": "Seven anion vacancies' levels were 0.6 eV from measured ones on average; formation energies were 0.5 eV off for Schottky and Frenkel pairs, nearly all in halides, and a like calculation of neutral oxygen vacancies was 0.8 eV off."}, "notes": ["The remaining notes are on the crystal's structure and ground state.", "The gap in r²SCAN is typically 20 to 30% too narrow, by our tests."], "caution": "Some of these results are doubtful; see the notes after them.", "values": {"host_band_gap_eV": 1.89, "stable_charges": [3, 2, 1], "further_charges_may_be_stable": true, "transition_levels": [{"charges": "+3/+2", "above_valence_band_eV": 1.23, "below_conduction_band_eV": 0.66}, {"charges": "+2/+1", "above_valence_band_eV": null, "below_conduction_band_eV": null}], "formation_energy_with_fermi_level_at_valence_band_top_eV": {"+3": -2.91, "+2": -1.69, "+1": null}, "formation_energy_with_fermi_level_in_mid_gap_eV": -0.08, "growth_for_these_energies": {"favours_the_defect": "most", "chemical_potentials_from_elements_at_0_K_eV": {"N": -1.52}, "in_equilibrium_with": ["solid Hf₇N₈ from OQMD"]}, "opposite_growth": {"chemical_potentials_from_elements_at_0_K_eV": {"N": -1.03}, "in_equilibrium_with": ["N₂ gas at 1000 K and 1 bar"], "adds_to_formation_energy_eV": 0.49}, "unpaired_electrons": {"+3": 0, "+2": 1}, "capture_of_a_carrier": {"charge_before": 2, "captures": "hole", "zero_phonon_line_eV": 1.23, "relaxation_energy_eV": 0.49, "mean_phonon_energy_meV": 47, "huang_rhys_factor": 10.4, "classical_barrier_to_nonradiative_capture_eV": 0.27, "emission_peak_if_radiative_eV": 0.73, "emission_width_at_300_K_eV": 0.42}}, "structure": {"cell": {"a": 10.579, "b": 3.201, "c": 5.631, "beta": 105.48}, "sites": [["Hf", "2a", 0, 0, 0], ["Hf", "4i", 0.2272, 0, 0.7262], ["N", "4i", 0.1547, 0, 0.3401], ["N", "4i", 0.3799, 0, 0.1098]], "relaxed_in": "r²SCAN", "starting_structure": "a calculated one from the Open Quantum Materials Database"}, "ground_state": {"method": "r²SCAN", "program": "our DFT code", "energy_above_hull_meV_per_atom": 0, "magnetic_order": "none"}, "notes_on_the_results": {"notes": ["Charges from +3 to +1 were calculated, in a supercell of 63 atoms whose images lie 9.6 Å apart. There, at one mean-value k-point, away from Γ, VASP relaxed six defect structures with PBEsol, and then, with r²SCAN, the best at each charge that the defect held. A relaxation stops, often at its first step in the second functional, once it is predicted to gain under 4 meV more in the first or 8 meV in the second, and that gain is counted. One that runs out of steps may have up to 50 meV left. The size correction (after Kumagai and Oba) uses a static permittivity of 31 to 64 by axis. Of two sites it is on the one that is lowest at a charge of +3, by 1.27 eV in PBEsol. Its other charges were started only there, and on another site its levels may differ.", "Aligned by the mean electrostatic potential, HSE06's valence-band top lies 0.43 eV below r²SCAN's, and its conduction-band bottom 0.12 eV above r²SCAN's, whose gap is 1.33 eV with the supercell's settings. These values leave out spin–orbit coupling, which hardly changes the ground state's gap. Unless it is said below, a deep level stays put while those edges move, so its depth changes by that edge's shift.", "The level (+2/+1) isn't given: a further electron may well be held like the one before it, but this method can't show how deeply. It isn't known whether the defect can turn negative.", "At a charge of +3, its 4 nearest Hf (at first 2.10 to 2.16 Å away) move about 0.25 Å outwards. At a charge of +2, with one unpaired electron and 51% of the atoms' spin on three Hf, its 4 nearest Hf (at first 2.10 to 2.16 Å away) move about 0.15 Å outwards.", "At a charge of +2 the defect can capture a hole from the valence-band top, which frees 1.23 eV. The atoms then move, by 2.3 amu^½ Å in mass-weighted distance, and give 0.49 eV to phonons, so the emission peaks at 0.73 eV. Of that relaxation, 0.14 eV is the correction for the cell's size, mostly for the ions' polarisation beyond it. The motion and its forces are only those within the cell. By the forces that set off that motion, the phonons' mean energy is 47 meV, and so the Huang–Rhys factor is 10. That makes the band 0.36 eV wide at half its height in the cold, and 0.42 eV at 300 K. The two states' parabolas cross 0.27 eV up, which is the classical barrier to capture without light. Any error in HSE06's gap passes into these energies. Stiff modes rule the phonons' mean energy, so the Huang–Rhys factor is a lower bound. In our tests in GaN, this method's emission peaks were 0.15 to 0.9 eV too low.", "These further numbers aren't settled. By r²SCAN's own states, at +3, +2 and +1, (+2/+1) lies 0.03 eV inside the conduction band. A carrier in a wide orbital is counted from its band edge there, and moves with it from r²SCAN to HSE06. The energy of so spread an electron depends on the cell. At its one k-point, the perfect crystal's lowest empty level lies 0.34 eV above the conduction-band bottom.", "Whether a charge more negative than +1 is stable isn't known, since that turns on an energy that this method can't give.", "These numbers aren't settled, and are only for information. With the Fermi level at the valence-band top, the formation energy came out at 0.18 eV or less at a charge of +1 and 2.06 eV or less at 0. A bound isn't a run's energy, but that of the next charge with a weakly bound carrier added.", "N₂ is taken as no richer than at 1000 K and 1 bar, and all else is at 0 K. With the Fermi level less than 0.97 eV above the valence-band top its energy is below zero, so it would form until it had pushed the Fermi level back."]}, "run_times": {"this_property": ["Our DFT code, r²SCAN single point (7 atoms, 108 k-points): 7 s on 4 vCPUs (Intel Xeon).", "Our DFT code, HSE06 single point with band energies (7 atoms, 196 k-points, bands at 4 k-points): 2.3 min on 16 vCPUs (Intel Xeon).", "Our DFT code, r²SCAN single point with band energies (7 atoms, 225 k-points, bands at 4 k-points): 10 s on 4 vCPUs (Intel Xeon).", "Our DFT code, r²SCAN DFPT Γ-point phonons, permittivity and Born charges with their ground state (7 atoms, 240 k-points, further k-points of its own for the field's response): 59 s on 16 vCPUs (AMD EPYC).", "pydefect, finite-size charge corrections, 11 runs: 2 s each on 4 vCPUs, summing to 22 s.", "Its runs, timed or not, include those on the perfect crystal, and any on an element, but not those behind its hull of competing phases."]}}